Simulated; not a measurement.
{"formula": "Li2CdRuF8", "space_group": "Cmmm", "property": "relaxed structure and formation energy", "method": {"name": "r²SCAN", "program": "dft", "known_error": "On oxides and halides in our tests, it missed measured formation enthalpies by 0.07 eV per atom and volumes by 1% on average. Its competing phases and elements may have used any of our builds. Put on one zero, their energies agreed within 0.13 meV per atom in nine of ten, but about one magnetic run in fifty ended in another state."}, "notes": ["A learned potential took the relaxation's first steps, and DFT finished it. No distortion of lower symmetry was looked for, except any that an order of spins or orbitals brings, so the crystal may be unstable against one.", "The hull is built from a list of measured and predicted phases of these elements, in the same method. Most of those were relaxed by a learned potential and then loosely by DFT, which in a few left the potential's cell as it was.", "In our tests the cohesive energies of 22 transition metals missed by 0.4 eV per atom on average, and a compound carries its elements' errors in proportion.", "A label such as F1 counts that element's sites, in the structure's order.", "The formation energy is relative to bcc Li, hcp Cd, hcp Ru and F₂ molecules.", "Our list of phases has no other structure of this formula, so none was compared.", "Its gap is called direct or indirect in the zone of the magnetic cell, which is twice as large as the crystal's primitive cell and folds its bands.", "The calculation leaves out spin–orbit coupling, which is strong on Ru, and can change or remove the moments, and with them the order and any gap.", "r²SCAN can choose the wrong magnetic order, or give one to a crystal that really has none."], "caution": "Some of these results are doubtful; see the notes after them.", "values": {"formation_energy_eV_per_atom": -2.502, "energy_above_hull_meV_per_atom": 51, "cohesive_energy_eV_per_atom": 3.96, "band_gap_eV": 1.08, "gap_is_direct": true, "least_direct_gap_eV": 1.08, "density_g_per_cm3": 4.33, "volume_Å3_per_atom": 12.13, "magnetic_order": "antiferromagnetic", "kind_of_order_is_decided_in_this_method": true, "net_moment_μB_per_formula_unit": 0.0, "dimensions_of_bonding": 3, "is_polar": false, "nearest_neighbours_Å": {"Ru–F": 1.87, "Li–F": 1.91, "Cd–F": 2.11}, "neighbours": {"Li": "6 F (2 at 1.91, 2 at 1.95 and 2 at 2.45 Å) [LiF₆ octahedron, uneven bonds, angles 76 to 101°]", "Cd": "6 F (2 at 2.11 and 4 at 2.32 Å) [CdF₆ octahedron, angles 69 to 111°]", "Ru": "6 F (2 at 1.87 and 4 at 1.96 Å) [RuF₆ octahedron, angles 83 to 97°]", "F1": "2 Li at 1.91 Å (98° apart) and 1 Cd at 2.11 Å", "F2": "1 Ru at 1.87 Å and 2 Li at 2.45 Å", "F3": "1 Li at 1.95 Å, 1 Ru at 1.96 Å and 1 Cd at 2.32 Å"}, "shortest_distances_of_other_pairs_Å": {"Li–Li": 2.88, "Cd–Ru": 3.38, "Li–Cd": 3.51, "Li–Ru": 3.74}, "lowest_mixture_of_other_formulas": [{"formula": "Li2RuF6", "space_group": "P4_2/mnm", "share_of_atoms": 0.75, "formation_energy_eV_per_atom": -2.573, "structure_is_from": "the Materials Project"}, {"formula": "CdF2", "space_group": "Fm-3m", "share_of_atoms": 0.25, "formation_energy_eV_per_atom": -2.495, "structure_is_from": "the Materials Project"}], "energy_above_that_mixture_meV_per_atom": 51}, "structure": {"cell": {"a": 6.393, "b": 6.746, "c": 6.751}, "sites": [["Li", "4k", 0, 0, 0.2131], ["Cd", "2b", 0.5, 0, 0], ["Ru", "2c", 0.5, 0, 0.5], ["F", "4i", 0, 0.1866, 0], ["F", "4j", 0, 0.2229, 0.5], ["F", "8o", 0.2961, 0, 0.2835]], "relaxed_in": "r²SCAN", "before_relaxation": {"source": "a calculated one from the Alexandria database", "space_group": "Cmmm", "cell": {"a": 6.563, "b": 6.876, "c": 6.866}, "sites": [["Li", "4k", 0, 0, 0.2146], ["Cd", "2b", 0.5, 0, 0], ["Ru", "2c", 0.5, 0, 0.5], ["F", "4i", 0, 0.1876, 0], ["F", "4j", 0, 0.2244, 0.5], ["F", "8o", 0.2975, 0, 0.2844]]}}, "notes_on_the_results": {"notes": ["Through its 6 F, Li shares edges with 2 Li, and corners with 4 Cd and 4 Ru. Through its 6 F, Cd shares edges with 2 Ru, and corners with 8 Li. Through its 6 F, Ru shares edges with 2 Cd, and corners with 8 Li.", "Without a U, the gap in r²SCAN of a compound with moments on an open d shell can be several times too narrow."]}, "run_times": {"relaxation_and_ground_state": ["The learned potential PET-MAD, first guess at the structure, which DFT may not use (12 atoms): 8 s on 4 vCPUs (Intel Xeon).", "r²SCAN single point, 8 runs (12 atoms): from 14 s (144 k-points, light settings) to 30 s (256 k-points, spin-polarised) on 4 vCPUs (Intel Xeon), summing to 2.8 min.", "r²SCAN single point, 6 runs (24 atoms, spin-polarised): from 8 s (75 k-points, light settings) to 19 s (96 k-points, light settings) on 16 vCPUs (Intel Xeon), summing to 77 s.", "r²SCAN relaxation (12 atoms, 144 k-points, spin-polarised, 6 steps): 15 s on 16 vCPUs (Intel Xeon).", "r²SCAN single point with band energies, 2 runs (24 atoms, 128 k-points, spin-polarised): 19 s (bands at 35 k-points) and 25 s (bands at 60 k-points) on 16 vCPUs (Intel Xeon).", "Together these used 48 vCPU-minutes."]}}